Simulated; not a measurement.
{"formula": "Ti4WIr", "space_group": "P-3m1", "property": "optical response and colour of a metal", "method": {"name": "r²SCAN", "program": "dft", "known_error": "In our tests on 21 metals, its reflectance near 633 nm missed the measured one by 4 percentage points in the median, but by 19 to 28 in copper, TiN and AuAl₂, and in an earlier test by 38 in VN."}, "notes": ["The spectrum is that of independent particles, without local fields or spin–orbit coupling. The free electrons' damping isn't calculated, but taken as 0.1 eV. The transitions between bands are smeared by 0.1 eV, and their lifetimes, which would smooth peaks and dips, are left out.", "A reflectance is a flat surface's at normal incidence, and the colour is that of its mirror reflection in daylight. They and ε are means over polarisations. The film is free-standing and has that mean ε, and the sunlight is AM1.5G. The sphere is far smaller than the wavelength, and a value for a range is a mean over photon energy. The dip is the lowest clear local minimum from 390 to 750 nm, and its place is only rough.", "The lowest plasmon is taken as the first energy at which ε₁ rises through zero with an ε₂ under 2, or under 5 if that zero is sharp. The strongest peak of energy loss can lie far higher. Over 8 eV ε₁ often grazes zero, so the plasmon can be many eV wide, and another zero could have counted. Its energy hasn't been tested against measurement."], "values": {"unscreened_plasma_energy_of_free_electrons_eV": 3.52, "least_unscreened_plasma_energy_over_polarisations_eV": 3.39, "polarisation_of_plasmon_and_onset": "none, as they are those of the mean ε", "lowest_plasmon_eV": 13.66, "interband_onset_eV": null, "reflectance_percent": {"450 nm": 56, "550 nm": 56, "633 nm": 60, "650 nm": 59}, "permittivity_at_633_nm": {"ε1": -0.13, "ε2": 30}, "dip_in_reflectance": {"wavelength_nm": 410, "reflectance_percent": 49}, "interband_ε2": {"0.5 eV": 51, "0.75 eV": 51, "1 eV": 45, "1.25 eV": 43, "1.5 eV": 37, "2 eV": 29, "3 eV": 16, "5 eV": 11}, "plasmonic_quality_−ε1/ε2_at_633_nm": 0.0, "colour_CIELAB": {"L*": 80, "a*": 2, "b*": 2, "C*": 2}, "sunlight_absorbed_by_an_opaque_piece_percent": 40, "daylight_through_a_10_nm_film_percent": 17, "width_of_hyperbolic_range_eV": 0.0, "absorption_of_a_small_sphere_in_water_um2_per_um3": {"400 to 700 nm": 12, "700 to 1350 nm": 3.8}, "mean_interband_ε2_from_800_to_2500_nm": 46}, "structure": {"cell": {"a": 4.349, "c": 5.76}, "sites": [["Ti", "2d", "1/3", "2/3", 0.1509], ["Ti", "2d", "1/3", "2/3", 0.6537], ["W", "1a", 0, 0, 0], ["Ir", "1b", 0, 0, 0.5]], "relaxed_in": "r²SCAN", "starting_structure": "a calculated one from the Alexandria database"}, "ground_state": {"method": "r²SCAN", "program": "dft", "energy_above_hull_meV_per_atom": 56, "magnetic_order": "none"}, "notes_on_the_results": {"notes": ["The free electrons' plasma energy is 3.52 eV (3.4 across c and 3.8 along c). The mean ε₁ first rises through zero at 0.61 eV, but with an ε₂ of 57 that is too damped to count as a plasmon. The lowest zero that is sharp, or has little loss, is the plasmon at 13.66 eV.", "The mean ε₂ of the transitions between bands is already over 1 at 0.3 eV, the lowest energy that is looked at, so no onset is given. A clear window, in which it stays under 1 just above the plasmon, is looked for only where the plasmon lies under 5 eV.", "At 633 nm, depending on the polarisation, it reflects 62% across c and 56% along c, a contrast of 6 points.", "The absorption of a small sphere of it in water has no strong, clear peak between 0.5 and 5 eV, but rises to 45 μm² per μm³ by 5 eV. The sphere's plasmon needs ε₁ near −3.5 and a small ε₂.", "From 2.10 eV to 2.98 eV, ε₁ is negative for one polarisation and positive for another, and that is the widest of several such stretches. But to count as hyperbolic it has to be larger in size than ε₂ in both, and no such range is 0.05 eV wide. Within that stretch it comes nearest at 2.62 eV, where ε is −2.3 + 23i across c and 2.2 + 21i along c."]}, "run_times": {"this_property": ["r²SCAN single point with independent-particle optics (6 atoms, 800 k-points, 100 bands, k·p interpolation between the k-points): 1.9 min on 4 vCPUs (Intel Xeon)."]}}